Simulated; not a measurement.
{"formula": "KMnO4", "space_group": "Pnma", "property": "relaxed structure and formation energy", "method": {"name": "r²SCAN", "program": "dft", "known_error": "On oxides and halides in our tests, it missed measured formation enthalpies by 0.07 eV per atom and volumes by 1% on average. Its competing phases and elements may have used one too. Put on one zero, their energies agreed within 0.13 meV per atom in nine of ten, but about one magnetic run in fifty ended in another state."}, "notes": ["The hull is built from a list of measured and predicted phases of these elements, in the same method. Most of those were relaxed by a learned potential and then loosely by DFT, which in a few left the potential's cell as it was.", "In our tests the cohesive energies of 22 transition metals missed by 0.4 eV per atom on average, and a compound carries its elements' errors in proportion.", "A label such as O1 counts that element's sites, in the structure's order.", "The formation energy is relative to bcc K, antiferromagnetic δ-Mn (lower in r²SCAN than its usual form) and O₂ molecules.", "The gap in r²SCAN is typically 20 to 30% too narrow, by our tests."], "caution": "Some of these results are doubtful; see the notes after them.", "values": {"formation_energy_eV_per_atom": -1.561, "energy_above_hull_meV_per_atom": 25, "cohesive_energy_eV_per_atom": 4.13, "band_gap_eV": 2.26, "gap_is_direct": false, "least_direct_gap_eV": 2.28, "density_g_per_cm3": 2.79, "volume_Å3_per_atom": 15.66, "magnetic_order": "none", "dimensions_of_bonding": 3, "is_polar": false, "nearest_neighbours_Å": {"Mn–O": 1.59, "K–O": 2.76}, "neighbours": {"K": "12 O at 2.76 to 3.42 Å", "Mn": "4 O (2 at 1.59 and 2 at 1.60 Å) [MnO₄ tetrahedron]", "O1": "1 Mn at 1.59 Å and 3 K (1 at 2.82 and 2 at 3.18 Å)", "O2": "1 Mn at 1.59 Å and 3 K (1 at 2.76 and 2 at 3.42 Å)", "O3": "1 Mn at 1.60 Å and 3 K (1 at 2.83, 1 at 2.88 and 1 at 2.97 Å)"}, "shortest_distances_of_other_pairs_Å": {"K–Mn": 3.59}, "lowest_mixture_of_other_formulas": [{"formula": "K3Mn2O8", "space_group": "R-3m", "share_of_atoms": 0.689, "formation_energy_eV_per_atom": -1.727, "structure_is_from": "the Materials Project"}, {"formula": "KMn8O16", "space_group": "P-1", "share_of_atoms": 0.189, "formation_energy_eV_per_atom": -2.074, "structure_is_from": "the Materials Project"}, {"formula": "O2", "space_group": "C2/m", "share_of_atoms": 0.121, "formation_energy_eV_per_atom": -0.028, "structure_is_from": "the Materials Project"}], "energy_above_that_mixture_meV_per_atom": 25}, "measured": ["Measured at an unlisted temperature: a = 9.128 Å, b = 5.728 Å and c = 7.436 Å (Hoppe et al., Zeitschrift für anorganische und allgemeine Chemie 625, 1135, 1999; COD 1521179). The relaxed volume is 3.4% smaller. In the measured cell, the relaxed fractional coordinates put every atom within 0.02 Å of its measured place.", "The measured heat capacity is 19.6 J/(K·mol of atoms), at 298.15 K, from a thermochemical table (quoted by the CRC Handbook of Chemistry and Physics, 2000).", "The measured standard entropy is 28.62 J/(K·mol of atoms), at 298.15 K, from a thermochemical table (quoted by the CRC Handbook of Chemistry and Physics, 2000).", "The measured quadrupole coupling of its Mn atoms is 1.95 MHz, for ⁵⁵Mn, at 153 K, by nuclear magnetic resonance, on a powder (Schurko et al., The Journal of Physical Chemistry A, 2001).", "Measured: cohesive energy 2203.8 kJ/mol (298 K).", "Measured: cohesive energy 2203.8 kJ/mol, or 3.8068 eV per atom (enthalpy of atomisation at 298 K).", "Measured: cohesive energy 2203.8 kJ/mol (enthalpy of atomisation at 298.15 K).", "Measured: density 2703 kg/m³, or 2.703 g/cm³ (orthorhombic, 298 K).", "Measured: density 2.703 g/cm³ (orthorhombic, H0_2).", "Measured: density 2.7 g/cm³ (given as specific gravity).", "Measured: formation enthalpy -837.2 kJ/mol, or -1.446 eV/atom (298.15 K).", "Measured: formation enthalpy -837.2 kJ/mol (298.15 K).", "Measured: volume 16.20 Å³/atom (diffraction)."], "structure": {"cell": {"a": 9.037, "b": 5.649, "c": 7.361}, "sites": [["K", "4c", 0.1816, 0.25, 0.1572], ["Mn", "4c", 0.0628, 0.25, 0.6923], ["O", "4c", 0.1877, 0.25, 0.5397], ["O", "4c", 0.403, 0.25, 0.8981], ["O", "8d", 0.0811, 0.0194, 0.8163]], "relaxed_in": "r²SCAN", "before_relaxation": {"source": "a calculated one from the Materials Project", "space_group": "Pnma", "cell": {"a": 9.032, "b": 6.168, "c": 7.48}, "sites": [["K", "4c", 0.1843, 0.25, 0.1674], ["Mn", "4c", 0.0856, 0.25, 0.6787], ["O", "4c", 0.2525, 0.25, 0.6008], ["O", "4c", 0.4706, 0.25, 0.987], ["O", "8d", 0.063, 0.0361, 0.8019]]}}, "notes_on_the_results": {"notes": ["DFT reaches this structure both by itself and after a learned potential has taken the relaxation's first steps. No distortion of lower symmetry was looked for, except any that an order of spins or orbitals brings, so the crystal may be unstable against one.", "The crystal's relaxation moved far from the starting structure.", "Another structure of this formula, one built by analogy with a form of KTcO₄, in space group I4_1/a, lies 4 meV per atom above the crystal, which counts as a tie, and has nearly the same volume.", "The relaxed crystal is itself among the listed phases, one from the Materials Project, and the Materials Project or the COD lists a sample in its space group.", "No lower state came from starting with parallel or opposed spins.", "The band gap is indirect, from a point near k = (0, 0, 0.33) to Γ. At their nearest, the two edges' k-points lie 0.28 Å⁻¹ apart. The least direct gap lies at a point near k = (0, 0, 0.25). Here k is in the reciprocal axes of the conventional cell."]}, "run_times": {"relaxation_and_ground_state": ["The learned potential PET-OMat, first guess at the structure, which DFT may not use (24 atoms): 11 s on 4 vCPUs (Intel Xeon).", "r²SCAN single point, 4 runs (24 atoms): from 11 s (24 k-points, light settings) to 27 s (96 k-points) on 4 vCPUs (AMD EPYC), summing to 92 s.", "r²SCAN single point, 6 runs (spin-polarised, light settings): from 11 s (24 atoms, 48 k-points) to 20 s (48 atoms, 24 k-points) on 16 vCPUs (AMD EPYC), summing to 90 s.", "r²SCAN relaxation, 2 runs (24 atoms, 24 k-points): 7 s (2 steps) and 10 s (6 steps) on 16 vCPUs (AMD EPYC).", "r²SCAN relaxation (24 atoms, 16 k-points, 8 steps): 36 s on 4 vCPUs (AMD EPYC).", "r²SCAN single point with band energies, 2 runs (24 atoms, 24 k-points): 9 s (bands at 30 k-points) and 11 s (bands at 55 k-points) on 16 vCPUs (AMD EPYC).", "r²SCAN single point with band energies (24 atoms, 24 k-points, bands at 10 k-points): 15 s on 4 vCPUs (AMD EPYC).", "Together these used 44 vCPU-minutes."]}}